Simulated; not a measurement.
{"formula": "SrZn2Sn2", "space_group": "I4/mmm", "property": "Bader charges", "method": {"name": "r²SCAN, with Bader's analysis of the density", "program": "our DFT code", "known_error": "In our tests on over 100 crystals, our DFT code's and VASP's mean charges of an element differed by 0.01 e in the median, and by about 0.3 e at most, in perchlorates, where our DFT code's match a calculation with all the electrons."}, "notes": ["A Bader charge is not an oxidation state: in a salt it's usually smaller, and in an alloy it also counts how the atoms share the space.", "Our own script averages the atoms' charges, and gives any maximum of the density on a bond between two like atoms of a non-metal or metalloid to those atoms.", "Electrons between the atoms, as in an electride, count as an atom's unless the density has a maximum there.", "The values leave out spin–orbit coupling."], "caution": "The crystal's structure or ground state is in some doubt; see the notes after the results.", "values": {"mean_charges_e": {"Sr": 1.4, "Zn": -0.26, "Sn": -0.44}, "mean_basin_volumes_Å3": {"Sr": 20.6, "Zn": 20.7, "Sn": 29.6}}, "structure": {"cell": {"a": 4.6, "c": 11.45}, "sites": [["Sr", "2a", 0, 0, 0], ["Zn", "4e", 0, 0, 0.3944], ["Sn", "4d", 0, 0.5, 0.25]], "relaxed_in": "r²SCAN", "starting_structure": "a calculated one from the Alexandria database"}, "ground_state": {"method": "r²SCAN", "program": "our DFT code", "energy_above_hull_meV_per_atom": 25, "magnetic_order": "none"}, "notes_on_the_results": {"notes": ["The remaining notes are on the crystal's structure and ground state.", "The crystal lies 25 meV per atom above another structure of this formula, one from the Materials Project in space group P2_1/m."]}, "run_times": {"this_property": ["Our DFT code, r²SCAN single point with Bader charges (5 atoms, 864 k-points): 21 s on 4 vCPUs (Intel Xeon)."]}}